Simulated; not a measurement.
{"title": "ClF₃ breaking its Cl–F bond, on bare monoclinic ZrO₂(-111)", "sort": "an etchant's dissociation", "process": "chemical etching, by neutral molecules or atoms in a vacuum, with no ions, light or solvent", "equation": "the surface + ClF₃(g) → ClF₂ (on 1 O) + F (on 1 Zr)", "notation": "A star marks an atom that is bound to the rest of the solid, a dot a dangling bond, and (g) one molecule or atom in the gas.", "surface": "bare monoclinic ZrO₂(-111).", "molecules": ["ClF₃, chlorine trifluoride"], "series": [{"series": "A molecule breaks one of its bonds on a bare surface (the surface: bare monoclinic ZrO₂(-111))", "what_changes": "the etchant", "here": "ClF₃"}, {"series": "A molecule breaks one of its bonds on a bare surface (the etchant: ClF₃)", "what_changes": "the surface and its site", "here": "bare monoclinic ZrO₂(-111)"}], "method": {"slab": "The slab was cut from the bulk crystal, with 3 trilayers, of which the lowest is held. Its back is bare and relaxed. For this record DFT relaxed all but the 36 held atoms of the slab's 108 (Zr₃₆O₇₂), in a periodic cell of 11.97 by 12.18 Å at 114° (1.33 nm²) that is 25 Å high. The cell's sides and the held atoms' places were set beforehand, with our DFT code, another plane-wave PAW code.", "dft": "Plane-wave PAW DFT in VASP 6.6.1, with a cutoff of 500 eV, the Γ point alone, Gaussian smearing of 0.01 eV and a dipole correction. Each gas is one molecule in a box, at the same cutoff. The PAW datasets are VASP's Cl_h, F_GW_new, O_GW_new and Zr_sv_GW, whose projectors are applied in real space on slabs. Structures were converged on r²SCAN+rVV10's own forces, to 0.03 eV/Å unless a doubt says otherwise, by our optimiser, in which a learned potential only chooses the next point. Each energy is then a single point from a fresh start, with its total moment held at a whole number. Where a closed shell on a slab had orbitals that polarise easily, or a narrow gap, a start with opposed moments was tried too, and a triplet if that won, if the gap was narrow or, in r²SCAN+rVV10, if one atom had filled and empty levels close together. A molecule with a small gap was tried at other total moments. Other methods began from r²SCAN+rVV10's moments, and on a slab kept an open shell's total. The lowest state is given, and that search can miss a lower one. The values in HSE06-D3(BJ), rev-vdW-DF2 and RPBE are such single points on r²SCAN+rVV10's structures, and not those methods' own minima or saddles. RPBE has no dispersion term, so can put a state that dispersion binds, as it does a large adsorbed molecule, far too high. Short launches in RPBE start each run, seed its spins, and print the charges of r²SCAN+rVV10's orbitals, which they then hold still. Their energies and forces, of which VASP can warn, aren't used. HSE06's exact exchange is on VASP's coarser grid (PRECFOCK = Fast), which by an estimate puts about 1% of such cases off by 0.02 to 0.05 eV, or over 10% of a small value.", "search": "Paths were searched with the potential PET-MAD (PET-MAD-S 1.6, learned from r²SCAN without spin), with D3(BJ) added. From 16 choices of reacting atoms it relaxed 112 poses with the bonds half made, tried to climb from 20 of them to saddles, and drove the bonds from 10 other starts, and found 10 paths, repeats included. 2 of the lowest paths were then tried in DFT. The record gives one that runs downhill from the gas if there is one, and otherwise the lowest, preferring those without side reactions. Each saddle has a negative curvature in DFT, and was followed down on both sides. A lower path, or another reaction altogether, may exist. Any barrier between the gas and the path's start wasn't searched for in DFT. Beside those counts, a second search from 40 new starts, with another learned potential, offered DFT no further path.", "zero_point_terms": "They are harmonic, from the vibrations of 13 atoms at and around the reacting bonds, with all the others held. DFT's are from central differences of 0.03 Å, which soften the turning of an X–H, so that a free H₂'s or HF's reads up to about 200i cm⁻¹. "}, "known_errors": ["This sort of step hasn't been checked against measurements. Where 17 saddles from the same search were set against experiments, mostly for small molecules on silicon and metals, r²SCAN+rVV10's energy from the gas was off by 0.38 eV on average (70% of their mean size), and too low in 16. These checks, and any counts of repeated searches, are from calculations in our DFT code, another code. The quickest 26 of 28 steps that were searched afresh in both codes had the same sort of outcome, though in one a search found only a part of the path. Their r²SCAN+rVV10 barriers and other energies differed by a mean 0.018 eV (under 2%), and by at most 0.05 eV but for two reaction energies (0.13 and 0.28 eV), whose searches probably found different products. The other 2 weren't compared.", "In a random 44 steps with a whole barrier, a harder search from another seed moved that by a mean 0.04 eV (3%), and lowered no highest saddle by over 0.05 eV, but in two it found only a barrier 0.3 or 0.5 eV (5 or 48%) higher. Of eight with a partial or stray path, it lowered one by 1.05 eV (75% of those barriers' mean). Of 11 with no barrier, it gave a saddle in one. ", "Energies are electronic ones, extrapolated to no smearing, with no zero-point, thermal or entropy terms and no spin–orbit coupling. They hold for this slab and coverage, and the slab's size wasn't varied for this case.", "The usual search tries only some starts, at nearby pairs of sites, so for a dissociation it can miss a much easier route, such as an attack from another side or by a farther atom."], "doubts": ["Some of these results are doubtful; see the notes after them."], "reacting_bonds": {"mechanism_searched": "One Cl–F bond parts. The halves were drawn towards open atoms of the surface, but are free to end anywhere, or to part further.", "site_and_mechanism": "with F drawn to Zr and Cl to O", "bonds_to_break": ["F110–Cl109"], "pairs_that_the_search_drew_together": ["Zr91–F110", "O103–Cl109"]}, "outcome": "One saddle was found on the path. The lowest product found with no other bond of the gas parted is ClF₂ (on 1 O and 2 Zr) + F (on 1 Zr). ", "values": [{"quantity": "barrier, with further reactions", "definition": "The energy of the saddle less that of the path's start. It isn't that of the equation as written, since other bonds have changed too (in the path's start, Zr97–F112 formed, and Cl109–F112 parted).", "eV": {"r²SCAN+rVV10": 0.01, "HSE06-D3(BJ)": 0.07, "rev-vdW-DF2": 0.0, "RPBE": 0.05}, "agreement": "The slab's 3 methods with dispersion span 0.07 eV.", "zero_point_term_to_add_eV": {"r²SCAN+rVV10": 0.0}}, {"quantity": "saddle's energy from the gas", "definition": "The energy of the saddle less that of the reactants apart. It's negative where the saddle lies below the gas's level.", "eV": {"r²SCAN+rVV10": -1.5, "HSE06-D3(BJ)": -1.28, "rev-vdW-DF2": -1.4, "RPBE": -0.61}, "agreement": "The slab's 3 methods with dispersion agree on the sign, and span 0.22 eV, or 15% of r²SCAN+rVV10's value. RPBE, without dispersion, has the same sign as r²SCAN+rVV10.", "zero_point_term_to_add_eV": {"r²SCAN+rVV10": 0.01}}, {"quantity": "reverse barrier", "definition": "The energy of the saddle less that of the path's end.", "eV": {"r²SCAN+rVV10": 0.14, "HSE06-D3(BJ)": 0.18, "rev-vdW-DF2": 0.13, "RPBE": 0.16}, "agreement": "The slab's 3 methods with dispersion span 0.05 eV, or 36% of r²SCAN+rVV10's value.", "zero_point_term_to_add_eV": {"r²SCAN+rVV10": 0.0}}, {"quantity": "largest rise, with further reactions", "definition": "Each method's own largest rise from one state to a later one, between the reactants and the products, among the states that it calculated. In r²SCAN+rVV10 it's from the path's start to the saddle. It isn't that of the equation as written, since other bonds have changed too (in the path's start, Zr97–F112 formed, and Cl109–F112 parted).", "eV": {"r²SCAN+rVV10": 0.01, "HSE06-D3(BJ)": 0.1, "rev-vdW-DF2": 0.0, "RPBE": 0.05}, "agreement": "The slab's 3 methods with dispersion span 0.10 eV.", "zero_point_term_to_add_eV": {"r²SCAN+rVV10": 0.0}}, {"quantity": "reaction energy", "definition": "The energy of the path's end less that of the reactants apart. It's negative where the step releases energy. The product is the minimum in which this path ends, and may not be the lowest.", "eV": {"r²SCAN+rVV10": -1.64, "HSE06-D3(BJ)": -1.46, "rev-vdW-DF2": -1.53, "RPBE": -0.78}, "agreement": "The slab's 3 methods with dispersion agree on the sign, and span 0.18 eV, or 11% of r²SCAN+rVV10's value. RPBE, without dispersion, has the same sign as r²SCAN+rVV10.", "zero_point_term_to_add_eV": {"r²SCAN+rVV10": 0.01}}, {"quantity": "reaction energy to the lowest product found", "definition": "The energy of the same bond's splitting, to the lowest product found, which DFT met as it tried other paths and adsorbed forms, and relaxed again. No path to that product was calculated. This case's series take this value. In it Cl109 is bonded to O101, F112, F110 and Zr98; F111 is bonded to Zr88.", "eV": {"r²SCAN+rVV10": -3.41, "HSE06-D3(BJ)": -3.33, "rev-vdW-DF2": -3.01, "RPBE": -1.92}, "agreement": "The slab's 3 methods with dispersion agree on the sign, and span 0.40 eV, or 12% of r²SCAN+rVV10's value. RPBE, without dispersion, has the same sign as r²SCAN+rVV10."}], "rate_constants": {"about": "log₁₀ of rates in s⁻¹ over one saddle at one site, by harmonic transition-state theory. Each takes its method's energies, and r²SCAN+rVV10's quantum vibrations of the atoms that the zero-point terms cover, with those under 50 cm⁻¹ raised to that. The spread is that of the methods with dispersion. It isn't the whole error, since tunnelling, other paths, anharmonic motion and the other atoms' entropy are left out. None is given where a barrier is too low for the theory, or from a molecule that the method binds by under 3kT. They haven't been checked against measurements, and aren't rates of growth or etching.", "tables": [{"of": "Backwards from the path's end over the saddle.", "rates": [{"celsius": 25, "log10_per_second": {"r²SCAN+rVV10": 10.0, "HSE06-D3(BJ)": 9.2, "rev-vdW-DF2": 10.2, "RPBE": 9.6}, "spread_in_decades": 1.0}, {"celsius": 250, "log10_per_second": {"r²SCAN+rVV10": 11.0, "HSE06-D3(BJ)": 10.6, "rev-vdW-DF2": 11.1, "RPBE": 10.8}, "spread_in_decades": 0.5}, {"celsius": 600, "log10_per_second": {"r²SCAN+rVV10": 11.6, "HSE06-D3(BJ)": 11.3, "rev-vdW-DF2": 11.6, "RPBE": 11.4}, "spread_in_decades": 0.3}]}]}, "notes": ["Where two minima follow each other on the path, the saddle between them wasn't located. They can differ in conformation or in bonding.", "F110–Cl109 parted between intermediate 1 and the path's end, along a rough scan that rose by 0.06 eV at most and stayed below the highest saddle.", "In the potential, 8 of the 10 paths that were found reached the product with no saddle."], "states": {"about": "All of these are r²SCAN+rVV10's, unless a key names another method. An atom's number is its place in the cell, and a bonded neighbour is any atom within about 1.3 times the sum of the covalent radii, which at a saddle can be a mere contact. Energies count from the surface before the step, with any arriving gas far away. An imaginary wavenumber is from DFT's curvature along a direction that the optimiser's model gave, so its size is roughly a lower limit. A slab's gap and edges are those of the whole thin slab at its k-points, surface states and underside included, so they aren't the material's own. Where a molecule has no bound empty level, its LUMO is a state of its box. The dipole is the whole cell's, and is positive where its positive end is on top. Bader's charges are from VASP's smooth valence density, in basins that critic2 found, and in tests lay up to 0.23 e from those of our DFT code (about 6% of Si's, and 10% of H's). ", "in_order": [{"state": "the surface before the step", "is": "a minimum", "bonded_neighbours_Å": {"Zr91": "O70 2.02, O103 2.08, O87 2.11, O94 2.17, O79 2.24, O101 2.24", "O103": "Zr91 2.08, Zr82 2.12, Zr97 2.27"}, "bader_charges_e": {"Zr91": 2.65, "O103": -1.33}, "gap_eV": {"r²SCAN+rVV10": 4.16, "HSE06-D3(BJ)": 5.25}, "band_edges_from_the_vacuum_eV": {"r²SCAN+rVV10": {"highest_filled": -6.88, "lowest_empty": -2.72}, "HSE06-D3(BJ)": {"highest_filled": -7.57, "lowest_empty": -2.32}}, "dipole_e_Å": 0.0}, {"state": "the arriving gas", "is": "a molecule of ClF₃", "lengths_Å": {"F110–Cl109": 1.72}, "bonded_neighbours_Å": {"Cl109": "F111 1.61, F110 1.72, F112 1.72", "F110": "Cl109 1.72"}, "bader_charges_e": {"Cl109": 1.3, "F110": -0.47}, "homo_lumo_gap_eV": {"r²SCAN+rVV10": 3.45, "HSE06-D3(BJ)": 5.15}}, {"state": "the path's start", "is": "a minimum", "energy_eV": -1.51, "lengths_Å": {"F110–Cl109": 1.67, "Zr91–F110": 3.36, "O103–Cl109": 1.88}, "bonded_neighbours_Å": {"Zr91": "O70 2.01, O87 2.06, O103 2.15, O101 2.17, O94 2.18, O79 2.25", "O103": "Cl109 1.88, Zr91 2.15, Zr82 2.20, Zr97 2.66", "Cl109": "F110 1.67, F111 1.73, O103 1.88", "F110": "Cl109 1.67"}, "bader_charges_e": {"Zr91": 2.65, "O103": -1.1, "Cl109": 1.18, "F110": -0.42, "sum over the atoms from the gas": -0.38}, "gap_eV": {"r²SCAN+rVV10": 2.93, "HSE06-D3(BJ)": 4.13}, "dipole_e_Å": -0.51, "other_bonds_since_the_reactants": "Zr97–F112 formed, and Cl109–F112 parted"}, {"state": "the saddle", "is": "a saddle", "energy_eV": -1.5, "lengths_Å": {"F110–Cl109": 1.7, "Zr91–F110": 2.97, "O103–Cl109": 1.87}, "bonded_neighbours_Å": {"Zr91": "O70 2.01, O87 2.05, O103 2.17, O101 2.17, O94 2.18, O79 2.25", "O103": "Cl109 1.87, Zr91 2.17, Zr82 2.21, Zr97 2.52", "Cl109": "F110 1.70, F111 1.73, O103 1.87", "F110": "Cl109 1.70"}, "bader_charges_e": {"Zr91": 2.66, "O103": -1.1, "Cl109": 1.15, "F110": -0.43, "sum over the atoms from the gas": -0.4}, "gap_eV": {"r²SCAN+rVV10": 2.7, "HSE06-D3(BJ)": 3.87}, "dipole_e_Å": -0.49, "other_bonds_since_the_reactants": "Zr97–F112 formed, and Cl109–F112 parted"}, {"state": "intermediate 1", "is": "a minimum", "energy_eV": -1.6, "lengths_Å": {"F110–Cl109": 1.99, "Zr91–F110": 2.18, "O103–Cl109": 1.89}, "bonded_neighbours_Å": {"Zr91": "O87 2.05, O70 2.11, O94 2.20, O101 2.20, O103 2.23, O79 2.25, F110 2.18", "O103": "Cl109 1.89, Zr82 2.21, Zr91 2.23, Zr97 2.36", "Cl109": "F111 1.73, F112 1.80, F110 1.99, O103 1.89, Zr97 3.07", "F110": "Cl109 1.99, Zr91 2.18"}, "bader_charges_e": {"Zr91": 2.71, "O103": -1.11, "Cl109": 1.11, "F110": -0.59, "sum over the atoms from the gas": -0.41}, "gap_eV": {"r²SCAN+rVV10": 2.15, "HSE06-D3(BJ)": 3.26}, "dipole_e_Å": -0.43, "other_bonds_since_the_reactants": "Zr97–Cl109 and Zr97–F112 formed"}, {"state": "the path's end", "is": "a minimum", "energy_eV": -1.64, "lengths_Å": {"F110–Cl109": 2.24, "Zr91–F110": 2.03, "O103–Cl109": 1.86}, "bonded_neighbours_Å": {"Zr91": "F110 2.03, O87 2.05, O94 2.18, O70 2.19, O101 2.22, O79 2.24, O103 2.37", "O103": "Cl109 1.86, Zr82 2.22, Zr97 2.34, Zr91 2.37", "Cl109": "F112 1.67, F111 1.74, O103 1.86", "F110": "Zr91 2.03"}, "bader_charges_e": {"Zr91": 2.72, "O103": -1.11, "Cl109": 1.17, "F110": -0.68, "sum over the atoms from the gas": -0.39}, "gap_eV": {"r²SCAN+rVV10": 2.62, "HSE06-D3(BJ)": 3.84}, "dipole_e_Å": -0.47}]}, "structures": {"about": "Positions in Å of the reacting groups and the atoms that hold them, with the vacuum along +z. The minima and saddles are r²SCAN+rVV10's. The slab is periodic in its plane, so two bonded atoms may be printed a cell apart.", "the path's start": "O70 4.57 2.96 11.66; O79 2.46 3.74 12.83; Zr82 1.36 1.84 13.34; O87 6.54 3.87 13.66; Zr91 4.54 3.38 13.62; O94 5.66 1.54 13.91; Zr97 4.51 -0.26 14.11; O101 3.93 5.37 14.24; O103 3.19 2.00 14.56; Cl109 3.04 1.90 16.43; F110 2.74 3.54 16.46; F111 2.89 1.86 18.15; F112 3.52 -0.16 15.94", "the saddle": "O70 4.57 2.96 11.67; O79 2.47 3.74 12.85; Zr82 1.36 1.84 13.34; O87 6.54 3.87 13.64; Zr91 4.54 3.38 13.63; O94 5.69 1.55 13.93; Zr97 4.49 -0.25 14.09; O101 3.94 5.39 14.22; O103 3.23 1.89 14.51; Cl109 3.27 1.87 16.38; F110 3.29 3.56 16.32; F111 3.30 1.95 18.12; F112 3.43 -0.22 15.92", "the path's end": "O70 4.54 2.92 11.69; O79 2.51 3.72 12.96; Zr82 1.35 1.85 13.33; O87 6.52 3.90 13.56; Zr91 4.55 3.39 13.83; O94 5.70 1.53 13.87; Zr97 4.50 -0.24 13.92; O101 3.92 5.48 14.23; O103 3.18 1.59 14.56; Cl109 3.12 1.78 16.41; F110 4.62 3.35 15.86; F111 2.98 1.84 18.14; F112 2.05 0.51 16.42"}, "notes_on_the_results": {"doubts": ["By the path's start, Zr97–F112 formed, and Cl109–F112 parted too. The search didn't ask for that, and the energies include it.", "One of the potential's lowest adsorbed complexes reacted as DFT relaxed it, by this step or another, so there may be a way with no barrier."]}, "run_times": ["search for the step's paths with the learned potential PET-MAD and D3(BJ) (112 atoms): 3,949 s on 16 vCPUs (AMD EPYC).", "starts for a second search with the learned potential PET-MAD and D3(BJ) (112 atoms): 531 s on 8 vCPUs (AMD EPYC).", "searches for saddles and their ends with a learned potential, and not DFT (112 atoms): 202 s on one shared H100.", "r²SCAN+rVV10 relaxation in VASP, with the learned potential PET-MAD choosing the steps (108 atoms): 798 s on 16 vCPUs (AMD EPYC).", "r²SCAN+rVV10 single point in VASP, after a rough start in RPBE, 9 runs (108 to 112 atoms): 265 to 420 s each on 32 vCPUs (AMD EPYC, Intel Xeon).", "r²SCAN+rVV10 relaxation of a molecule in VASP, with the learned potential PET-MAD choosing the steps (4 atoms): 225 s on 8 vCPUs (Intel Xeon).", "r²SCAN+rVV10 single point of a molecule in VASP, after a rough start in RPBE (4 atoms): 160 s on 8 vCPUs (AMD EPYC).", "r²SCAN+rVV10 search for saddles and their ends in VASP, with the learned potential PET-MAD choosing the steps (112 atoms): 31,289 s on 32 vCPUs (AMD EPYC).", "r²SCAN+rVV10 relaxation in VASP, with the learned potential PET-MAD choosing the steps, 4 runs (112 atoms): 542 to 11,641 s each on 32 vCPUs (AMD EPYC, Intel Xeon).", "rev-vdW-DF2 single point in VASP, after a rough start in RPBE, 6 runs (108 to 112 atoms): 219 to 446 s each on 16 vCPUs (AMD EPYC, Intel Xeon).", "RPBE single point in VASP, after a rough start in RPBE, 6 runs (108 to 112 atoms): 267 to 404 s each on 16 vCPUs (AMD EPYC, Intel Xeon).", "HSE06-D3(BJ) single point in VASP, after a rough start in RPBE, 6 runs (108 to 112 atoms): 632 to 1,450 s each on 32 vCPUs (AMD EPYC).", "rev-vdW-DF2 single point of a molecule in VASP, after a rough start in RPBE (4 atoms): 90 s on 8 vCPUs (AMD EPYC).", "RPBE single point of a molecule in VASP, after a rough start in RPBE (4 atoms): 54 s on 8 vCPUs (AMD EPYC).", "HSE06-D3(BJ) single point of a molecule in VASP, after a rough start in RPBE (4 atoms): 32 s on 8 vCPUs (AMD EPYC).", "r²SCAN+rVV10 force constants by finite differences in VASP, 5 runs (108 to 112 atoms): 5,894 to 10,008 s each on 32 vCPUs (AMD EPYC, Intel Xeon).", "r²SCAN+rVV10 force constants by finite differences in VASP (4 atoms): 661 s on 8 vCPUs (AMD EPYC)."]}